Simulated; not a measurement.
{"material": "amorphous Ta₃₆Ge₂₈Zr₂₂Hf₁₄ oxide", "family": "optical oxide films and glasses", "design": {"base": "Ta", "second": "Hf", "second_percent": 14, "third": "Ge", "third_percent": 28, "fourth": "Zr", "fourth_percent": 22}, "nominal_atomic_percent": {"Ge": 8.81, "Hf": 4.4, "O": 68.55, "Ta": 11.32, "Zr": 6.92}, "method": "One cell of this glass, which learned potentials quenched from the melt and DFT then relaxed. One cell's values scatter about the glass's. Springs kept the hot anions from pairing. So fast a quench leaves more disorder than a real glass has, and the composition may really crystallise or unmix. VASP then calculated the cells in r²SCAN+rVV10 at one k-point, without spin. A cell counts as relaxed if no force is over 0.15 eV/Å. A learned potential proposes how the ions follow a strain or a field, and directions in which it slides are pinned. That can leave one cell's modulus a fifth too high. The moduli are Voigt's averages, an upper bound. Neighbours are counted within 1.32 times the cation's usual distance to its three nearest anions, and their means are over the cations. The mean bond length averages each kind of bond's median. The formation energy is from the elements' crystals and molecules, whose runs had their own cutoff and k-meshes, with no correction. The electrons' responses are plain r²SCAN's. The spectrum is of independent electrons on a finer mesh, with the empty bands raised by HSE06's shift. Tauc's line is fitted where α is 30,000 to 200,000 per cm, and no gap is given where it ends well below the cells' lowest transitions. The index is at 633 nm, from ε∞ in a finite field, with that spectrum's dispersion.", "check_against_measurements": {"summary": "Against measurements on dense films and bulk glasses of oxides and oxynitrides, this method's mean error, and its root-mean-square error in a change, were: density 1% low and 5% (45 cases); Young's modulus 18% low and 21% (29 cases); index 1% high and 3% (34 cases); dielectric constant κ 3% low and 37% (76 cases); Tauc gap 13% low and 23% (31 cases, and 1 with no value). Over amorphous materials of all sorts, they were 1% high and 2% for 50 bond lengths, and 1% high and 13% for 53 coordination numbers. No formation energy or thermal conductivity was compared.", "properties": {"density": {"bar": "met", "least_change_taken_as_resolved": "12%"}, "Young's modulus": {"bar": "missed, with an error in a change of 21% (23% among films), against a bar of 11% and 64% for predicting no change", "least_change_taken_as_resolved": "26%"}, "refractive index": {"bar": "missed, with an error in a change of 4.1% among films, against a bar of 3.5% and 19% for predicting no change", "least_change_taken_as_resolved": "7%"}, "dielectric constant κ": {"bar": "missed, with an error in a change of 37% (45% among films), against a bar of 15% and 90% for predicting no change", "least_change_taken_as_resolved": "57%"}, "Tauc gap": {"bar": "missed, with an error in a change of 23%, against a bar of 9% and 39% for predicting no change", "least_change_taken_as_resolved": "26%"}, "mean bond length": {"bar": "missed, with an error in a change of 2.7% among films, against a bar of 2% and 22% for predicting no change", "least_change_taken_as_resolved": "4%"}, "mean coordination number": {"bar": "missed, with an error in a change of 13% (15% among films), against a bar of 10% and 69% for predicting no change", "least_change_taken_as_resolved": "17%"}}}, "atoms_in_the_cell": {"Ge": 9, "Hf": 5, "O": 67, "Ta": 10, "Zr": 7}, "density_g_per_cm3": 6.626, "youngs_modulus_gpa": 107.587, "mean_coordination": 5.677, "mean_bond_length_angstrom": 1.998, "formation_energy_ev_per_atom": -2.907, "bulk_modulus_gpa": 91.179, "shear_modulus_gpa": 41.274, "failures": [], "structure_from_the_learned_potential": {"cubic_cell_side_angstrom": 10.864, "positions_angstrom": {"Ge": [[2.899, 9.908, 6.068], [0.53, 1.403, 3.613], [2.464, 2.196, 6.047], [8.492, 7.454, 10.282], [7.336, 8.796, 4.888], [10.862, 5.949, 6.258], [9.147, 3.604, 7.39], [1.138, 9.837, 8.57], [3.108, 1.009, 9.772]], "Hf": [[4.165, 4.388, 2.717], [8.825, 3.735, 4.091], [0.186, 8.785, 5.092], [4.998, 7.599, 0.687], [6.006, 1.235, 3.799]], "O": [[8.021, 2.726, 8.402], [7.133, 4.468, 5.062], [2.958, 7.322, 0.339], [5.356, 6.105, 2.063], [0.389, 4.178, 2.427], [10.443, 5.167, 4.633], [1.251, 2.445, 4.817], [0.886, 4.437, 10.416], [1.884, 2.23, 10.126], [9.876, 2.116, 3.217], [4.206, 1.987, 8.899], [10.416, 3.092, 8.547], [10.366, 2.063, 0.366], [9.683, 8.086, 0.545], [0.962, 8.255, 9.269], [9.186, 2.809, 5.845], [2.669, 5.861, 3.357], [1.327, 6.869, 5.301], [2.619, 9.067, 4.46], [2.838, 3.648, 1.484], [0.787, 10.584, 4.023], [3.38, 0.127, 0.408], [7.894, 7.06, 5.351], [4.884, 5.347, 4.558], [8.002, 8.523, 8.982], [8.21, 3.465, 0.641], [4.145, 9.059, 1.895], [9.52, 10.671, 1.913], [1.158, 9.789, 6.749], [1.554, 1.366, 2.171], [3.287, 4.623, 8.977], [6.293, 1.959, 5.77], [6.054, 4.462, 10.028], [9.126, 6.339, 9.101], [9.207, 5.301, 6.914], [6.306, 0.533, 8.252], [10.166, 7.595, 6.616], [6.036, 9.25, 0.176], [5.531, 7.887, 4.706], [8.18, 0.969, 10.378], [8.007, 5.209, 2.704], [5.688, 3.786, 7.609], [3.778, 8.631, 6.749], [5.652, 1.395, 0.144], [4.371, 0.484, 2.834], [10.778, 7.725, 3.355], [6.87, 0.238, 2.158], [7.525, 2.426, 3.211], [5.695, 3.652, 1.701], [4.735, 2.875, 3.975], [6.675, 6.281, 7.705], [6.715, 10.503, 4.865], [2.736, 10.533, 8.664], [7.452, 8.226, 3.076], [7.563, 9.061, 6.692], [9.216, 9.384, 4.59], [0.121, 0.014, 9.497], [1.739, 2.234, 7.605], [1.281, 9.262, 1.375], [4.91, 6.962, 9.664], [3.343, 0.683, 5.718], [4.128, 6.077, 6.927], [9.256, 0.515, 7.683], [3.505, 3.559, 6.076], [0.995, 5.047, 7.388], [0.646, 6.393, 1.378], [7.201, 6.716, 0.391]], "Ta": [[0.815, 5.917, 3.21], [1.626, 3.847, 8.728], [8.224, 7.236, 7.496], [6.948, 4.742, 0.895], [5.004, 5.534, 8.528], [1.22, 7.794, 0.275], [5.421, 3.681, 5.738], [9.65, 1.389, 9.337], [5.304, 10.695, 1.09], [1.081, 3.138, 0.933]], "Zr": [[2.598, 10.303, 2.545], [9.257, 8.866, 2.42], [6.69, 6.232, 3.924], [7.468, 0.324, 6.822], [3.752, 7.124, 5.298], [6.141, 2.277, 9.283], [8.546, 1.508, 1.538]]}}, "structure_relaxed_by_dft": {"cubic_cell_side_angstrom": 10.828, "positions_angstrom": {"Ge": [[2.899, 9.812, 6.122], [0.499, 1.387, 3.594], [2.44, 2.111, 6.052], [8.497, 7.468, 10.234], [7.331, 8.83, 4.874], [10.828, 5.906, 6.24], [9.107, 3.588, 7.406], [1.09, 9.785, 8.549], [3.098, 0.962, 9.709]], "Hf": [[4.169, 4.39, 2.642], [8.741, 3.736, 4.136], [0.208, 8.746, 5.064], [4.964, 7.584, 0.653], [5.93, 1.293, 3.801]], "O": [[8.011, 2.704, 8.444], [7.079, 4.529, 5.068], [2.928, 7.259, 0.357], [5.376, 6.088, 2.003], [0.43, 4.125, 2.435], [10.388, 5.111, 4.621], [1.231, 2.393, 4.822], [0.91, 4.426, 10.366], [1.896, 2.205, 10.09], [9.812, 2.134, 3.247], [4.168, 1.94, 8.79], [10.392, 3.085, 8.546], [10.337, 2.038, 0.372], [9.69, 8.086, 0.542], [0.934, 8.187, 9.217], [9.031, 2.725, 5.881], [2.67, 5.872, 3.295], [1.321, 6.798, 5.253], [2.594, 9.003, 4.479], [2.861, 3.614, 1.429], [0.783, 10.526, 3.988], [3.339, 0.074, 0.386], [7.871, 7.084, 5.352], [4.855, 5.366, 4.436], [8.015, 8.571, 8.958], [8.245, 3.489, 0.661], [4.126, 9.017, 1.893], [9.509, 10.676, 1.93], [1.131, 9.753, 6.725], [1.538, 1.357, 2.155], [3.309, 4.618, 8.924], [6.209, 2.036, 5.74], [6.066, 4.461, 9.991], [9.173, 6.379, 9.048], [9.174, 5.269, 6.881], [6.337, 0.545, 8.182], [10.157, 7.568, 6.585], [6.009, 9.232, 0.165], [5.493, 7.899, 4.698], [8.114, 0.988, 10.376], [7.998, 5.216, 2.711], [5.707, 3.737, 7.615], [3.694, 8.453, 6.784], [5.547, 1.399, 0.132], [4.32, 0.489, 2.832], [10.723, 7.683, 3.346], [6.821, 0.282, 2.158], [7.466, 2.458, 3.216], [5.707, 3.625, 1.662], [4.674, 2.931, 3.966], [6.71, 6.292, 7.758], [6.702, 10.535, 4.843], [2.718, 10.441, 8.604], [7.418, 8.231, 3.06], [7.578, 9.111, 6.671], [9.203, 9.387, 4.566], [0.138, 0.001, 9.542], [1.689, 2.144, 7.599], [1.268, 9.188, 1.378], [4.855, 6.971, 9.593], [3.363, 0.617, 5.722], [4.33, 5.86, 6.76], [9.278, 0.494, 7.689], [3.433, 3.512, 6.097], [1.021, 5.011, 7.348], [0.594, 6.328, 1.371], [7.204, 6.721, 0.37]], "Ta": [[0.805, 5.881, 3.205], [1.651, 3.804, 8.691], [8.225, 7.292, 7.461], [6.969, 4.755, 0.903], [5.054, 5.495, 8.52], [1.178, 7.725, 0.265], [5.316, 3.79, 5.748], [9.618, 1.383, 9.348], [5.262, 10.659, 1.101], [1.094, 3.112, 0.923]], "Zr": [[2.559, 10.252, 2.543], [9.233, 8.864, 2.411], [6.675, 6.27, 3.907], [7.509, 0.467, 6.739], [3.737, 7.061, 5.241], [6.096, 2.241, 9.237], [8.497, 1.527, 1.554]]}}, "run_times": ["melt and quench on the learned potential PET-MAD-S 1.6 (with VASP's single points, to correct its pressure), 6 runs (98 to 102 atoms): 9,352 to 10,259 s each on 4 vCPUs (AMD EPYC).", "r²SCAN+rVV10 relaxation in VASP, 6 runs (98 to 102 atoms): 836 to 3,992 s each on 16 vCPUs (AMD EPYC, Intel Xeon).", "r²SCAN response to a field in VASP, 4 runs (98 to 102 atoms): 1,774 to 3,394 s each on 16 vCPUs (AMD EPYC).", "r²SCAN+rVV10 force constants in VASP, 4 runs (98 to 102 atoms): 968 to 1,500 s each on 16 vCPUs (AMD EPYC, Intel Xeon).", "r²SCAN+rVV10 elastic constants in VASP, 6 runs (98 to 102 atoms): 1,880 to 5,103 s each on 16 vCPUs (AMD EPYC, Intel Xeon).", "HSE06 levels in VASP, 4 runs (98 to 102 atoms): 268 to 411 s each on 16 vCPUs (AMD EPYC, Intel Xeon).", "r²SCAN optical spectrum in VASP, 4 runs (98 to 102 atoms): 704 to 1,061 s each on 16 vCPUs (AMD EPYC, Intel Xeon)."]}